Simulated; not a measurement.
{"formula": "Mn23C6", "space_group": "Fm-3m", "property": "dilute substitutional solute", "of": {"solute": "Ba", "on_the_site_of": "Mn"}, "method": {"name": "r²SCAN supercell, relaxed in a fixed cell and corrected for its strain", "program": "dft", "known_error": "In pure non-magnetic metals, plain r²SCAN missed 22 measured heats of solution by 0.13 eV on average and up to 0.5, 32 changes of volume by 0.6 Å³ and up to 3.8, with transition metals' the worst, and 18 bindings with a vacancy by 0.07 eV and up to 0.2, and all three heats at saturation were 0.3 to 0.7 eV too high; no compound was checked; no magnet was checked in this functional."}, "notes": ["An element's sites are numbered in the order in which the structure lists them.", "The remaining notes are on the crystal's structure and ground state.", "A non-collinear magnetic order, of which none was calculated, may be lower.", "r²SCAN can give a metal moments that are too large, or that the real one lacks, and can choose the wrong order.", "r²SCAN's large moments on Mn made several metals' volumes over 5% too large in our tests."], "caution": "The crystal's structure or ground state is in some doubt; see the notes after the results.", "values": {"heat_of_solution_from_its_element_eV": null, "heat_of_solution_at_saturation_eV": null, "change_of_volume_Å3_per_solute_atom": null}, "structure": {"cell": {"a": 10.651}, "sites": [["Mn", "4a", 0, 0, 0], ["Mn", "8c", 0.25, 0.25, 0.25], ["Mn", "32f", 0.384, 0.384, 0.384], ["Mn", "48h", 0, 0.1687, 0.1687], ["C", "24e", 0.2832, 0, 0]], "relaxed_in": "r²SCAN", "starting_structure": "a measured one from the Crystallography Open Database"}, "ground_state": {"method": "r²SCAN", "program": "dft", "energy_above_hull_meV_per_atom": 94, "magnetic_order": "ferrimagnetic", "kind_of_order_is_decided_in_this_method": false}, "notes_on_the_results": {"notes": ["One atom of Ba took the place of one of Mn in a ferrimagnetic supercell of 116 atoms that repeats every 10.6 Å, and the atoms were relaxed in the fixed cell. Each of six unlike sites was calculated.", "With the Ba on Mn2, a check fails. It changes the moments of atoms over 5.2 Å away by up to 0.6 μB, so the supercell has left the crystal's magnetic state. So the numbers below are only as calculated, and none counts as a value.", "Its heat of solution on Mn2 is 5.35 eV, counted from bcc Ba (space group Im-3m). By these energies the host lies above a mixture of other phases, and so can't grow in equilibrium. The conditions that those would set stand in for its growth, with a chemical potential, counted from the element at 0 K, of −0.07 eV for Mn. The heat would be 6.46 eV on Mn3, 6.75 eV on Mn1, 6.96 eV on Mn4, 6.98 eV on Mn4 and 7.05 eV on Mn4. At saturation the heat on Mn2 is 5.84 eV, with chemical potentials, counted from the elements at 0 K, of −0.49 eV for Ba and −0.07 eV for Mn, in equilibrium with solid Mn₄C from our own calculations, solid Mn₂C (structure by analogy) and solid BaC₆ from the Materials Project. That heat depends on how stable solid Mn₄C and solid Mn₂C really are, for which only a predicted structure was used. The higher the heat at saturation, the less dissolves there. The other elements' sites weren't calculated, and may be cheaper. The host lies 94 meV per atom above its competing phases of other formulas, and is taken as level with them for the chemical potentials, which is a convention: setting them by the host and some of those phases could move a heat by many times that much.", "With the Ba on Mn2, relaxing moves the nearest atoms: 16 Mn by 0.11 Å outwards. The Ba stays on the site, and as nearest neighbours has 16 Mn at 2.58 to 3.07 Å. By the cell's stress and the host's bulk modulus, each atom of Ba would swell the crystal by 17.0 Å³, or 163% of a mean atom's volume. For the fixed cell's strain, 0.08 eV has been taken off its energy there. For a large misfit, larger cells changed the heats by up to 0.2 eV in our three tests, and may change them by more. The Ba has next to no moment. It changes the crystal's net moment by +4.63 μB.", "On Mn1 the Ba would change the volume by +16.8 Å³, and has 12 Mn at 2.64 to 2.73 Å and 6 C at 3.01 to 3.08 Å. On Mn4 it would change the volume by +24.9 Å³, and has 2 C at 2.54 Å and 10 Mn at 2.56 to 2.78 Å. On Mn4 it would change the volume by +23.5 Å³, and has 11 Mn at 2.50 to 2.94 Å and 2 C at 2.54 Å.", "With the Ba on Mn3, a check fails. It changes the moments of atoms over 5.1 Å away by up to 0.5 μB, so the supercell has left the crystal's magnetic state. That bears only on a much dearer site's figure.", "No site between the atoms was calculated. Each cell was relaxed again after the Ba had been pushed 0.3 Å off its place, so that no symmetry could hold it. That lowered the cell's energy by 0.03 eV for the lone Ba on Mn4, and the results above are for that form. A lower form may still have been missed. Zero-point motion and the entropy of vibrations are left out.", "The remaining notes are on the crystal's structure and ground state.", "The magnetic order is undecided, since the lowest states are too close to rank with confidence.", "In its magnetic order, a distortion strains the crystal by up to 0.4% and shifts atoms by up to 0.10 Å, which is averaged out in the structure that is given."]}, "run_times": {"this_property": ["Choice of a supercell, 2 runs: 1 s each on 16 vCPUs (Intel Xeon).", "r²SCAN single point, 6 runs (spin-polarised): from 69 s (29 atoms, 8×8×8 k-mesh) to 15 min (116 atoms, 128 k-points) on 16 vCPUs (AMD EPYC), summing to 36 min.", "r²SCAN single point, 4 runs (116 atoms, 128 k-points, spin-polarised): 15 to 22 min each on 32 vCPUs (Intel Xeon), summing to 72 min.", "r²SCAN relaxation in a fixed cell, 19 runs (116 atoms, 3×3×3 k-mesh, spin-polarised): from 3.6 min (7 steps) to 27 min (16 steps) on 16 vCPUs (AMD EPYC), summing to 3.8 h.", "Together these used 108 vCPU-hours.", "Its runs, timed or not, include those on the perfect crystal, but not any shared ones behind its elements' energies and its competing phases."]}}